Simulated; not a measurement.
{"formula": "Sc4CO", "space_group": "Imma", "property": "plasma frequency and Fermi velocity", "method": {"name": "r²SCAN", "program": "The DFT code and BoltzTraP2 26.3.1", "known_error": "In our tests on 28 metals, its plasma frequencies missed the measured ones by 13% in the median and were mostly too high, most of all in the magnets Fe and FeSn, at 1.7 and 2.6 times the measured."}, "notes": ["BoltzTraP2 interpolated the bands from 171 irreducible k-points. The sums over the Fermi surface are at 300 K, without spin–orbit coupling. The plasma frequency is Drude's, unscreened. All electrons are taken to have one mean free path λ, which isn't calculated. Correlations that make electrons heavier are left out."], "structure": {"cell": {"a": 6.513, "b": 6.589, "c": 9.14}, "sites": [["Sc", "8h", 0, 0.0117, 0.2447], ["Sc", "8i", 0.2376, 0.25, 0.0038], ["C", "4a", 0, 0, 0], ["O", "4c", 0.25, 0.25, 0.25]], "relaxed_in": "r²SCAN", "starting_structure": "a calculated one from the Alexandria database"}, "values": {"plasma_frequency_eV": 2.83, "rms_fermi_velocity_1e5_m_per_s": 2.72, "resistivity_times_mean_free_path_1e-16_ohm_m2": 17.3, "lowest_plasma_frequency_eV": 2.72, "highest_plasma_frequency_eV": 2.94, "resistivity_times_mean_free_path_along_best_axis_1e-16_ohm_m2": 16.1, "resistivity_times_mean_free_path_along_worst_axis_1e-16_ohm_m2": 18.6}, "ground_state": {"method": "r²SCAN", "program": "dft", "energy_above_hull_meV_per_atom": 48, "magnetic_order": "none"}, "notes_on_the_results": {"notes": ["The plasma frequency is 2.94 eV along b, 2.84 along a and 2.72 along c, with a root mean square of 2.83. On their own k-mesh, these sums have 0.68 states per eV and atom at the Fermi level.", "The resistivity times λ is 16.1 × 10⁻¹⁶ Ω m² along b, 17.3 along a and 18.6 along c, with a harmonic mean of 17.3."]}, "run_times": {"this_property": ["r²SCAN single point with band energies, 3 runs (12 atoms, 6×6×6 k-mesh): from 9 s (bands at 64 k-points) to 20 s (bands at 320 k-points) on 16 vCPUs (AMD EPYC), summing to 40 s.", "BoltzTraP2, band interpolation and Boltzmann transport, 2 runs (12 atoms, 6 bands): 3 s (64 irreducible k-points) and 4 s (171 irreducible k-points) on 4 vCPUs (AMD EPYC).", "Together these used 11 vCPU-minutes."]}}